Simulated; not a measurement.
{"formula": "Hf4AlC2O", "space_group": "P-6m2", "property": "Bader charges", "method": {"name": "r²SCAN, with Bader's analysis of the density", "program": "our DFT code", "known_error": "In our tests on over 100 crystals, our DFT code's and VASP's mean charges of an element differed by 0.01 e in the median, and by about 0.3 e at most, in perchlorates, where our DFT code's match a calculation with all the electrons."}, "notes": ["Sites are numbered by element in the order of the structure's list, and are given only where an element's atoms differ by 0.05 e or more.", "A Bader charge is not an oxidation state: in a salt it's usually smaller, and in an alloy it also counts how the atoms share the space.", "Our own script averages the atoms' charges, and gives any maximum of the density on a bond between two like atoms of a non-metal or metalloid to those atoms.", "Electrons between the atoms, as in an electride, count as an atom's unless the density has a maximum there.", "The values leave out spin–orbit coupling."], "structure": {"cell": {"a": 3.23, "c": 12.705}, "sites": [["Hf", "2g", 0, 0, 0.3792], ["Hf", "2h", "1/3", "2/3", 0.1828], ["Al", "1a", 0, 0, 0], ["C", "2i", "2/3", "1/3", 0.2855], ["O", "1d", "1/3", "2/3", 0.5]], "relaxed_in": "r²SCAN", "starting_structure": "a calculated one from the Open Quantum Materials Database"}, "values": {"mean_charges_e": {"Hf": 1.71, "Al": -0.86, "C": -2.26, "O": -1.47}, "charges_of_unlike_sites_e": {"Hf1": 1.93, "Hf2": 1.49}, "mean_basin_volumes_Å3": {"Hf": 13.1, "Al": 23.2, "C": 13.3, "O": 12.6}}, "ground_state": {"method": "r²SCAN", "program": "our DFT code", "energy_above_hull_meV_per_atom": 80, "magnetic_order": "none"}, "run_times": {"this_property": ["Our DFT code, r²SCAN single point with Bader charges (8 atoms, 900 k-points): 29 s on 4 vCPUs (AMD EPYC)."]}}